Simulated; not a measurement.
{"formula": "CuAl2", "space_group": "I4/mcm", "property": "relaxed structure and ground state", "method": {"name": "revPBE+D3", "program": "dft", "in_general": "The crystal is relaxed with density functional theory in a plane-wave PAW code, using revPBE+D3, with spin. That is revPBE, a GGA functional, with the D3(BJ) correction for dispersion forces. DFT starts from a learned potential's guess (PET-MAD or PET-OMat) where that lies near the starting structure, and from the starting structure too where the guess goes far. A few collinear magnetic orders are tried wherever a moment survives, and the relaxation keeps the starting symmetry unless such an order lowers it. All this is at 0 K, for perfectly ordered crystals, without zero-point energy, spin–orbit coupling or a Hubbard U."}, "values": {"volume_Å3_per_atom": 13.93, "density_g_per_cm3": 4.67, "formation_energy_eV_per_atom": -0.116, "band_gap_eV": 0.0, "magnetic_order": "none"}, "structure": {"cell": {"a": 5.923, "c": 4.765}, "sites": [["Cu", "4a", 0, 0, 0.25], ["Al", "8h", 0.1576, 0.6576, 0]], "relaxed_in": "revPBE+D3", "starting_structure": "a measured one from the Crystallography Open Database", "before_relaxation": {"space_group": "I4/mcm", "cell": {"a": 6.067, "c": 4.877}, "sites": [["Cu", "4a", 0, 0, 0.25], ["Al", "8h", 0.1581, 0.6581, 0]]}}, "measured": ["Measured at an unlisted temperature: a = 6.067 Å and c = 4.877 Å (Meetsma et al., Journal of Solid State Chemistry, 1989; COD 9012196). The relaxed volume is 6.9% smaller. In the measured cell, the relaxed fractional coordinates put every atom within 0.01 Å of its measured place."], "notes_on_the_results": {"notes": ["Relaxed CuAl₂: space group I4/mcm, 6 atoms in the primitive cell, 13.93 Å³ per atom, 4.67 g/cm³", "Neighbours: Cu has 2 Cu at 2.38 Å and 8 Al at 2.53 Å. Al has 4 Cu at 2.53 Å and 7 Al (1 at 2.64, 2 at 2.84 and 4 at 3.03 Å).", "Formation energy: −0.116 eV per atom, from fcc Cu (space group Fm-3m) and fcc Al (space group Fm-3m).", "Magnetism: no moments. No lower state came from starting with parallel spins.", "Band gap (revPBE+D3): none, so it is a metal. The density of states at the Fermi level, averaged over about 0.1 eV, is 0.34 per eV per atom."]}, "run_times": {"this_calculation": ["revPBE+D3 single point, 5 runs (6 atoms): from 3 s (96 k-points, spin-polarised) to 4 s (360 k-points, spin-polarised, light settings) on 4 vCPUs (Intel Xeon), summing to 18 s.", "revPBE+D3 relaxation, 2 runs (6 atoms): 5 s (8×8×8 k-mesh, 7 steps) and 9 s (11×11×11 k-mesh, 6 steps) on 4 vCPUs (Intel Xeon).", "revPBE+D3 single point with band energies (6 atoms, 8×8×8 k-mesh, bands at 248 k-points): 9 s on 4 vCPUs (Intel Xeon).", "s-dftd3, D3 dispersion energies at several volumes (6 atoms): 1 s on 4 vCPUs (AMD EPYC).", "Together these used 2.8 vCPU-minutes."]}}